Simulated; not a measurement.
{"material": "amorphous SiO₂/largely crystalline HfO₂ with an oxide layer of 50% Li and 50% Sc", "family": "dipole layers between amorphous silica and largely crystalline hafnia", "design": {"dopant": "Sc", "codopant": "Li", "share": 50}, "added_cations_1e14_per_cm2": {"Li": 3.63, "Sc": 3.63}, "method": "Learned potentials made this structure. NEP89 quenched the two films, and PET-MAD relaxed them, and then, with every mass set to 25 u, melted the middle of the stack at 5000 K, held it at 3200 K for 4.5 ps, cooled it to 1400 K in 9 ps and then to 100 K, and relaxed it. r²SCAN at 500 eV (PAW, Γ point, dipole correction) then relaxed it for up to 12 steps, towards 0.12 eV/Å. Atoms tagged 0 stayed where the potentials put them, and those tagged 2 moved as one body. The undoped stacks' and crystalline oxides' values were calculated beforehand in the DFT code, with the same PAW files. A threshold shift is the vacuum step of a blank, which is the same stack with a layer of HfO₂, less this stack's.", "check_against_measurements": "This method missed its check: for six elements, differences between mean shifts were 0.32 V off, where 0.25 was allowed and predicting no change gives 0.44. That supports a large change's direction, and not its size. The other quantities are unchecked. No measured shift was compared for Li. Measured with Sc alone, in other stacks: −0.05 V for a whole film of its oxide, with fixed charge taken out (Adachi et al., ECS Transactions 11(4), 157, 2007).", "limits": "There is no silicon channel, gate metal or fixed charge, and the layer was put at the interface by hand. The potentials have no explicit long-range electrostatics. PET-MAD's energies favour large dipoles more than r²SCAN's do, so it probably exaggerates differences between layers. The slab's free faces can set its gap. The melt's height is fixed by an assumed volume for each oxide, which the added thickness mostly repeats.", "note": "This is one small glass. Its step scatters from glass to glass by 0.6 to 1.2 V, depending on the layer, so only the mean of many is a prediction. A state's shares are as the DFT code divides it among the atoms, and another division would give other shares.", "zero_of_the_shifts": "The blank only adds HfO₂ to HfO₂, which should shift nothing, yet its vacuum step lies 0.26 ± 0.05 V from that of the stack with no layer, for an unknown cause. So the zero of these shifts is unsure by about that much, and those from the blank were mostly more negative than the measured ones.", "threshold_shift_of_all_cells_V": {"mean": -0.654, "standard_error": 0.082, "cells": 128, "mean_from_the_stack_with_no_layer": -0.389}, "r2SCAN": {"vacuum_step_hafnia_less_silica_eV": -1.002, "slab_gap_eV": 4.409, "highest_filled_state_shares": {"Si": 0.0, "O": 0.94, "Hf": 0.05, "Li": 0.01, "Sc": 0.0}, "lowest_empty_state_shares": {"Si": 0.0, "O": 0.4, "Hf": 0.6, "Li": 0.0, "Sc": 0.0}, "threshold_shift_V": -0.777, "largest_force_left_eV_per_angstrom": 0.082, "dopants": {"Li": {"effective_coordination_number": 2.92, "oxygen_bond_angstrom": 1.97, "share_of_its_oxygens_on_Si": 0.73, "share_of_its_oxygens_on_Hf": 0.27}, "Sc": {"effective_coordination_number": 4.81, "oxygen_bond_angstrom": 2.081, "share_of_its_oxygens_on_Si": 0.79, "share_of_its_oxygens_on_Hf": 0.47}}, "Si_O_Si_bridges": 40, "oxygens_on_one_Si": 16, "O_O_bonds": 0}, "structure_from_the_learned_potentials": {"cell_angstrom": [10.5, 10.5, 28.0], "elements": "Si O O Si O O O O O O O O O O Si O O O O Si O Si O Si O O O Si O O Si O Si Si O O O O O Si O O Si Si Si Si Si O O O O O O Si Si O O O Si Si Si Si O O O O O O Si Si O O O O O Hf O O Hf Hf O O O Hf Hf O Hf O Hf O O Hf O O O O O O O O O O Hf Hf O Hf O Hf Hf Hf O O Hf O O O O O O O O Hf O O O O O O Hf O O Hf O Hf Hf O Hf O Hf Hf Hf O O O Li Sc Li O O O Li O O Li O O Sc Sc O Sc", "tags": "0110000011001011011111110101001001100110111010111110011011000011000001101222211212122212221112222212212111211111211122111211212112221111222121221111111111111111", "positions_angstrom": [[5.218, 5.362, 7.94], [4.536, 6.372, 14.338], [10.098, 1.885, 8.909], [4.324, 3.213, 6.051], [1.137, 1.319, 5.867], [6.629, 0.207, 6.07], [0.399, 10.289, 8.021], [4.559, 6.758, 7.381], [5.067, 6.592, 11.822], [4.36, 1.864, 15.332], [2.836, 3.386, 5.409], [2.194, 7.564, 6.597], [0.913, 9.272, 10.082], [7.838, 1.337, 8.187], [1.032, 2.571, 9.122], [9.699, 6.125, 9.958], [4.456, 1.588, 6.18], [9.058, 8.637, 9.765], [7.406, 6.867, 10.756], [1.976, 8.797, 14.722], [5.444, 5.638, 9.504], [4.611, 9.664, 9.362], [4.566, 0.192, 10.632], [7.504, 8.9, 14.337], [0.028, 6.51, 5.449], [0.143, 0.691, 11.962], [10.154, 7.907, 7.602], [6.919, 3.886, 13.774], [5.563, 3.87, 5.175], [4.366, 4.037, 7.474], [4.119, 2.734, 13.943], [4.326, 9.26, 6.229], [7.028, 4.199, 5.877], [9.69, 4.809, 9.074], [8.031, 3.249, 12.817], [3.38, 8.829, 8.593], [7.637, 2.713, 6.085], [5.548, 8.42, 9.888], [3.42, 1.89, 12.712], [1.472, 2.885, 6.146], [5.453, 3.336, 13.263], [9.541, 7.423, 12.251], [8.964, 7.32, 10.768], [0.607, 7.782, 6.279], [5.724, 6.626, 13.326], [0.201, 0.11, 6.4], [1.239, 0.137, 10.918], [6.552, 9.399, 15.566], [2.483, 10.124, 11.814], [0.455, 8.781, 15.335], [4.952, 10.346, 13.15], [1.792, 2.91, 7.737], [9.182, 0.542, 6.088], [5.842, 6.913, 10.453], [8.588, 2.086, 9.381], [9.522, 5.233, 7.498], [8.43, 3.764, 9.428], [1.794, 1.479, 10.056], [10.381, 8.952, 8.834], [7.81, 1.194, 6.585], [5.103, 0.162, 6.621], [3.623, 8.076, 7.168], [0.574, 4.074, 9.588], [8.112, 1.586, 10.811], [5.194, 0.178, 8.229], [0.514, 9.245, 5.565], [6.644, 5.122, 7.172], [0.252, 3.848, 5.673], [9.777, 5.136, 5.911], [3.856, 0.399, 12.117], [3.179, 3.878, 14.631], [8.309, 4.967, 5.189], [10.101, 2.06, 14.475], [5.357, 8.514, 21.0], [5.358, 5.796, 20.816], [1.86, 7.05, 22.397], [1.86, 5.796, 20.816], [8.041, 10.237, 13.536], [8.832, 5.856, 18.688], [5.355, 1.794, 22.389], [6.988, 9.828, 19.039], [3.605, 0.501, 22.754], [3.567, 9.961, 19.259], [7.106, 9.632, 21.286], [0.108, 4.387, 21.303], [1.854, 3.27, 21.007], [3.494, 8.574, 17.726], [7.104, 2.942, 22.823], [8.854, 1.795, 22.392], [8.857, 3.273, 21.01], [4.821, 10.162, 17.14], [3.5, 3.439, 16.814], [8.521, 7.84, 14.982], [7.106, 8.196, 22.82], [1.85, 0.546, 20.802], [8.861, 5.801, 20.822], [8.854, 0.548, 20.803], [1.859, 8.517, 20.999], [8.857, 10.093, 17.099], [0.105, 2.941, 22.825], [5.355, 0.544, 20.802], [5.371, 4.367, 17.182], [3.607, 4.384, 21.296], [1.786, 1.054, 18.711], [0.38, 5.221, 14.894], [5.337, 5.942, 18.631], [3.609, 8.198, 22.818], [2.033, 5.823, 18.708], [7.293, 3.492, 17.234], [10.365, 3.467, 15.881], [9.151, 7.589, 17.705], [3.575, 4.527, 19.13], [5.358, 7.048, 22.398], [7.094, 7.006, 18.864], [3.664, 7.076, 19.094], [8.973, 2.231, 16.971], [7.104, 0.5, 22.758], [3.61, 5.753, 22.771], [5.333, 7.58, 17.324], [2.481, 10.275, 14.371], [0.083, 1.959, 19.01], [3.608, 9.633, 21.282], [7.2, 4.542, 19.098], [1.532, 7.606, 17.87], [7.108, 5.753, 22.776], [1.824, 10.196, 17.289], [8.858, 8.519, 21.008], [0.009, 9.923, 19.164], [8.923, 0.94, 18.646], [5.358, 3.269, 21.004], [0.115, 5.754, 22.779], [1.854, 1.794, 22.39], [1.527, 2.825, 16.833], [5.25, 0.73, 18.726], [7.222, 8.552, 17.475], [7.144, 3.375, 15.265], [0.109, 9.635, 21.284], [0.102, 0.5, 22.759], [8.86, 7.052, 22.404], [0.118, 8.96, 17.352], [7.107, 4.387, 21.301], [3.66, 1.968, 18.302], [3.605, 2.942, 22.82], [0.112, 8.198, 22.818], [1.222, 1.074, 13.696], [8.962, 1.408, 12.735], [7.379, 3.442, 11.115], [6.893, 5.499, 13.54], [1.766, 7.46, 13.782], [6.502, 8.086, 13.298], [6.439, 9.757, 12.145], [6.913, 1.851, 18.418], [8.878, 4.763, 16.988], [8.909, 0.869, 15.625], [0.179, 5.054, 19.119], [2.721, 5.344, 16.796], [4.482, 10.232, 15.139], [10.161, 7.031, 14.105], [3.222, 8.339, 15.701], [2.705, 5.904, 14.833]]}, "structure_after_r2SCAN": {"cell_angstrom": [10.5, 10.5, 28.0], "elements": "Si O O Si O O O O O O O O O O Si O O O O Si O Si O Si O O O Si O O Si O Si Si O O O O O Si O O Si Si Si Si Si O O O O O O Si Si O O O Si Si Si Si O O O O O O Si Si O O O O O Hf O O Hf Hf O O O Hf Hf O Hf O Hf O O Hf O O O O O O O O O O Hf Hf O Hf O Hf Hf Hf O O Hf O O O O O O O O Hf O O O O O O Hf O O Hf O Hf Hf O Hf O Hf Hf Hf O O O Li Sc Li O O O Li O O Li O O Sc Sc O Sc", "tags": "0110000011001011011111110101001001100110111010111110011011000011000001101222211212122212221112222212212111211111211122111211212112221111222121221111111111111111", "positions_angstrom": [[5.218, 5.362, 7.94], [4.424, 6.575, 14.307], [10.086, 1.915, 8.887], [4.324, 3.213, 6.051], [1.137, 1.319, 5.867], [6.629, 0.207, 6.07], [0.399, 10.289, 8.021], [4.559, 6.758, 7.381], [4.988, 6.658, 11.779], [4.169, 2.038, 15.26], [2.836, 3.386, 5.409], [2.194, 7.564, 6.597], [0.863, 9.291, 10.109], [7.838, 1.337, 8.187], [1.019, 2.594, 9.12], [9.697, 6.156, 9.963], [4.456, 1.588, 6.18], [9.016, 8.65, 9.705], [7.369, 6.843, 10.697], [1.794, 8.962, 14.654], [5.414, 5.64, 9.501], [4.593, 9.68, 9.36], [4.508, 0.222, 10.614], [7.341, 9.046, 14.292], [0.028, 6.51, 5.449], [0.076, 0.756, 11.956], [10.154, 7.907, 7.602], [6.756, 4.006, 13.706], [5.563, 3.87, 5.175], [4.366, 4.037, 7.474], [3.951, 2.894, 13.86], [4.326, 9.26, 6.229], [7.028, 4.199, 5.877], [9.687, 4.837, 9.077], [7.875, 3.354, 12.764], [3.38, 8.829, 8.593], [7.637, 2.713, 6.085], [5.548, 8.45, 9.872], [3.293, 2.007, 12.63], [1.472, 2.885, 6.146], [5.285, 3.498, 13.183], [9.426, 7.531, 12.213], [8.904, 7.354, 10.725], [0.607, 7.782, 6.279], [5.617, 6.759, 13.286], [0.201, 0.11, 6.4], [1.176, 0.174, 10.932], [6.344, 9.521, 15.493], [2.431, 10.158, 11.803], [0.27, 8.962, 15.253], [4.861, 10.51, 13.136], [1.792, 2.91, 7.737], [9.182, 0.542, 6.088], [5.803, 6.936, 10.43], [8.577, 2.117, 9.362], [9.522, 5.233, 7.498], [8.428, 3.794, 9.406], [1.759, 1.498, 10.062], [10.381, 8.952, 8.834], [7.81, 1.194, 6.585], [5.103, 0.162, 6.621], [3.623, 8.076, 7.168], [0.57, 4.098, 9.585], [8.062, 1.65, 10.788], [5.194, 0.178, 8.229], [0.514, 9.245, 5.565], [6.644, 5.122, 7.172], [0.252, 3.848, 5.673], [9.777, 5.136, 5.911], [3.764, 0.505, 12.08], [3.004, 4.053, 14.515], [8.309, 4.967, 5.189], [9.946, 2.209, 14.425], [5.116, 8.703, 20.919], [5.118, 5.984, 20.735], [1.62, 7.239, 22.316], [1.619, 5.985, 20.735], [7.895, 10.386, 13.512], [8.598, 6.031, 18.611], [5.114, 1.983, 22.308], [6.762, 10.001, 18.97], [3.365, 0.69, 22.673], [3.332, 10.148, 19.181], [6.866, 9.821, 21.205], [-0.133, 4.576, 21.222], [1.614, 3.458, 20.926], [3.258, 8.74, 17.67], [6.863, 3.13, 22.742], [8.613, 1.983, 22.31], [8.616, 3.462, 20.929], [4.616, 10.319, 17.078], [3.298, 3.604, 16.728], [8.354, 7.999, 14.956], [6.865, 8.385, 22.738], [1.61, 0.735, 20.721], [8.62, 5.99, 20.741], [8.613, 0.736, 20.722], [1.618, 8.705, 20.918], [8.628, 10.269, 17.013], [-0.136, 3.13, 22.744], [5.115, 0.732, 20.72], [5.149, 4.535, 17.101], [3.366, 4.573, 21.215], [1.566, 1.221, 18.635], [0.184, 5.391, 14.868], [5.097, 6.112, 18.549], [3.368, 8.387, 22.737], [1.794, 5.988, 18.614], [7.066, 3.659, 17.164], [10.149, 3.64, 15.83], [8.932, 7.77, 17.668], [3.34, 4.701, 19.051], [5.117, 7.237, 22.317], [6.859, 7.177, 18.79], [3.417, 7.24, 19.026], [8.766, 2.412, 16.91], [6.863, 0.689, 22.677], [3.37, 5.942, 22.69], [5.096, 7.747, 17.272], [2.324, 10.438, 14.326], [-0.139, 2.123, 18.93], [3.367, 9.822, 21.201], [6.965, 4.721, 19.019], [1.292, 7.772, 17.796], [6.867, 5.942, 22.695], [1.602, 10.366, 17.213], [8.617, 8.708, 20.927], [-0.215, 10.099, 19.078], [8.698, 1.112, 18.569], [5.117, 3.457, 20.923], [-0.126, 5.943, 22.698], [1.613, 1.983, 22.309], [1.313, 3.046, 16.768], [5.024, 0.907, 18.653], [6.998, 8.717, 17.417], [6.945, 3.477, 15.198], [-0.132, 9.824, 21.203], [-0.138, 0.688, 22.678], [8.619, 7.24, 22.323], [-0.11, 9.134, 17.267], [6.866, 4.576, 21.22], [3.447, 2.136, 18.21], [3.364, 3.131, 22.738], [-0.129, 8.386, 22.737], [1.083, 1.248, 13.69], [8.868, 1.519, 12.713], [7.352, 3.53, 11.035], [6.775, 5.628, 13.529], [1.592, 7.62, 13.721], [6.393, 8.222, 13.209], [6.326, 9.91, 12.092], [6.685, 2.024, 18.345], [8.635, 4.942, 16.907], [8.691, 1.048, 15.562], [-0.059, 5.227, 19.042], [2.538, 5.526, 16.71], [4.314, 10.391, 15.095], [10.006, 7.185, 14.081], [3.007, 8.473, 15.649], [2.578, 6.094, 14.757]]}, "run_times": ["melt and quench of 2 cells with the learned potential PET-MAD, 64 runs (160 atoms): 2,253 to 5,041 s each on 4 vCPUs (AMD EPYC, Intel Xeon).", "r²SCAN relaxation, 128 runs (160 atoms): 98 to 742 s each on 16 vCPUs (AMD EPYC, Intel Xeon).", "HSE06 single point, 4 runs (160 atoms): 437 to 565 s each on 16 vCPUs (AMD EPYC)."]}